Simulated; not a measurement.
{"defect": "Si in place of C (an antisite)", "place": "0.5 Å into the 4H-SiC from interface 2, the C face, (000-1), of 4H-SiC under Al₂O₃", "stack": "Al₂O₃ on 4H-SiC(0001)", "series": ["Si on the C site of 4H-SiC in a stack of Al₂O₃ on 4H-SiC(0001), by its depth at interface 2, the C face, (000-1), of 4H-SiC under Al₂O₃"], "model": "The clean cell has 285 atoms and is 11.1 × 11.1 Å in the plane. It repeats 12 Å of 4H-SiC and 12 Å of amorphous Al₂O₃, with no vacuum. The cell is a periodic stack of 12 Å of 4H-SiC(0001), at its own r²SCAN lattice in the plane, and 12 Å of amorphous Al₂O₃, of about 3.1 g/cm³. The channel's two faces have 13 Si–O, 7 C–Al, 6 C–O, 2 C–H and 2 Si–H bonds. The film has just enough oxygen to close every shell. The learned potentials NEP89 and PET-MAD melted the film and cooled it over about 90 ps, with restraints that kept the faces' chosen bonds, the layers and a small dipole, and kept it from crystallising. It was chosen from several such quenches for a clean gap and a weak field in the channel, in r²SCAN. r²SCAN made and undid 12 defects in it, to let it settle, and relaxed its atoms and its period. A real interface has many local structures, and this is only one model. The disorder of so small a cell leaves a built-in field of about 0.9 V/nm in the film, in HSE06, which shifts its levels with depth.", "method": "Plane-wave PAW DFT in our DFT code, with waves that fade out about a cutoff of 510 eV and end at 561, the one k-point (¼, ¼, ¼) and 0.01 eV of Gaussian smearing. The meta-GGA r²SCAN and the screened hybrid HSE06 each relaxed all the atoms, at a fixed lattice. The learned potential PET-MAD, which knows no charge, relaxed 54 starts near this site and proposed 20 forms. Rough neutral single points, and then the relaxed states' orbitals, suggested which charges could be stable with the Fermi level between about -1.6 and 3.2 eV on HSE06's scale below. No charge past ±4 was tried, nor past ±2 in a cell that differs from the clean one only by an O atom or an added H. r²SCAN relaxed the likeliest forms, and some that were built by rule, with the charge +4, +3, +2, +1, 0, −1 or −2. In each charge that it held, it also relaxed any new form among the lowest two that another learned potential found from those forms and 32 or more distortions. That search had two rounds, whose starts and forms are counted together, repeats included. The second had more and other distortions, and handed up to twice as many forms to r²SCAN. HSE06 relaxed the lowest of them and further starts, with the charge +3, +2, +1, 0, −1 or −2. Each charge's lowest state was then solved again, in every functional, with a free spin and a search for lower electronic states. A charge counts only if it stays at the defect. Its periodic images are removed by this study's own solution of Komsa and Pasquarello's model, with a Gaussian charge and a fitted dipole between layers of calculated permittivity, lined up at the far atoms. As a check, HSE06 relaxed each state again in a cell of twice the area, without that search. A layer's band edges are calculated apart, in the same functional on a k-mesh, and lined up by the potential at its inner atoms. They are the bulk material's, and lack a thin layer's confinement, though a monolayer's are those of the lone sheet. A crystal's have r²SCAN's shift from spin–orbit coupling, which nothing else has, and a glass's lie in the tails of its bands. No energy has vibrations or temperature.", "known_errors": "Against 10 measured levels of dangling bonds at Si and SiC under SiO₂, HSE06 was 0.58 eV off on average (28% of the gap). That failed our check, as it did no better between like cases than predicting no change. On Si its +1/0 levels were on average 0.31 eV too low (28%), and its 0/−1 levels 0.13 eV too high (12%). On SiC those of a C adatom over a second-layer C, which may not be the measured centre, were 2.01 eV too high (62%). On the hollow site, which was tried afterwards, its +1/0 level was 0.43 eV too low (13%), and its 0/−1 level 0.92 eV too high (28%). Against 46 measured levels of main-group defects in bulk crystals, placed in the middle of such stacks' channels, HSE06 gave a value for 43, and was 0.13 eV off on average (7% of the gap). That missed our marks, but beat predicting no change between like cases. Against 24 measured levels of transition metals placed likewise, HSE06 was 0.18 eV off on average (13% of the gap). That passed our check. Against 9 measured levels in insulators, which are less surely assigned, HSE06 gave a value for 7, and was 0.54 eV off on average (8% of the insulator's calculated gap), mostly too low. That missed our marks, but beat predicting no change between like cases. Against 36 measured valence offsets at insulators, HSE06 was 0.73 eV off on average (36% of their size), mostly too low. That missed our marks, but beat predicting no change between like cases. HSE06's isotropic hyperfine couplings were a median of 22% from 9 measured ones. That missed our marks, but beat predicting no change between like cases. This stack's HSE06 barrier for holes from 4H-SiC into amorphous Al₂O₃, at its (0001) face, is 0.25 eV (14%) under one laboratory's measurement. This stack's HSE06 barrier for electrons from 4H-SiC into amorphous Al₂O₃, at its (0001) face, is 0.89 eV (57%) under one laboratory's measurement. A 4×4 k-mesh moved r²SCAN's formation energies of seven defects by up to 0.03 eV (about 1%) in a stack on Si that is 12 Å wide, and a Si vacancy's by 0.18 eV (about 5%) in one of 11 Å. The search for forms had one round unless the method says two, and it can miss a lower one, above all in a glass. After one round, a harder search put some charge over 0.1 eV lower in r²SCAN in 18 of 70 random defects, by 0.55 eV on average (19% of those formation energies) and up to 1.3. After two, a third round did so in 8 of 50 others, by 0.47 eV on average (23% of those formation energies) and up to 1.0. A state with fewer than two unpaired electrons had our DFT code's light search for lower electronic states, and its standard one lowered none of 180 such states. In 139 defects, VASP's r²SCAN levels on the same structures differed by 0.02 eV on average (0.8% of the first layer's HSE06 gap).", "notes": ["A cell of twice the area moves HSE06's energy of charge +1 by -0.16 eV, so the values aren't converged to better than that.", "In a cell of twice the area, charge −1 relaxed to other bonds, which is part of its change there.", "In HSE06 the conduction band of amorphous Al₂O₃ reaches into the gap of 4H-SiC, to 2.98 eV, so a level or a Fermi level over that lies in that band."], "conventions": "Edges, levels and orbitals count from each functional's own valence edge of 4H-SiC, where that layer comes nearest to the defect. A formation energy has the Fermi level there, and exchanges atoms with Si and graphite. A solid element has its r²SCAN structure, a dense k-mesh, and no spin unless it's Cr, Mn, Fe, Co or Ni. Atoms keep their numbers in the clean stack. The near atoms' places count from the defect's centre, with z across the layers. Each is at its periodic image nearest that, so a bond may cross the cell's edge. An IAO charge is an atom's charge in our DFT code's intrinsic atomic orbitals. A distortion includes any shift of whole layers against each other, which so small a cell can exaggerate.", "the_site_in_the_clean_stack_in_HSE06": {"atoms": [{"atom": "C7", "bonds_angstrom": ["O 1.441", "Si 1.872", "Si 1.892", "Si 1.927"], "bond_angles_degrees": [100.0, 106.7, 111.0, 111.0, 112.0, 115.7], "iao_charge": -0.56}]}, "band_edges_eV": {"HSE06": {"4H-SiC": {"valence": 0.0, "conduction": 3.13}, "amorphous Al₂O₃": {"valence": -2.46, "conduction": 2.98}}, "HISS": {"4H-SiC": {"valence": 0.0, "conduction": 3.67}, "amorphous Al₂O₃": {"valence": -2.79, "conduction": 3.72}}, "TASK": {"4H-SiC": {"valence": 0.0, "conduction": 2.96}, "amorphous Al₂O₃": {"valence": -2.27, "conduction": 3.85}}, "r²SCAN": {"4H-SiC": {"valence": 0.0, "conduction": 2.6}, "amorphous Al₂O₃": {"valence": -2.02, "conduction": 2.35}}, "G₀W₀ from HSE06, in the bulk crystal, on HSE06's scale, with no like correction to the defect's levels": {"known_error": "G₀W₀'s edges aren't shown to be better than the hybrids'. It has no vertex terms or vibrations, its gap of Si is 1.41 eV, or 26% over the 1.12 measured at room temperature, and a start from r²SCAN made seven crystals' gaps 6 to 15% narrower.", "4H-SiC": {"valence": -0.68, "conduction": 3.01}}}, "lowest held charges as the Fermi level rises through the gap of 4H-SiC": {"HSE06": ["+2", "+1", "0", "−2 (with carriers in a trap beside the site)"], "HISS": ["+2", "+1", "0", "−2 (with carriers in a trap beside the site)"], "TASK": ["+1", "0", "−1 (with carriers in a trap beside the site)", "−2 (with carriers in a trap beside the site)"], "r²SCAN": ["+1", "0", "−2 (with carriers in a trap beside the site)"]}, "U = E(q+1) + E(q−1) − 2E(q), in eV, by q": {"+1": {"HSE06": 0.36, "HISS": 0.34, "TASK": 0.41, "r²SCAN": 0.39}}, "to_add_to_HSE06's_formation_energies_eV": {"with Si from 4H-SiC that is in equilibrium with the element C": 0.55, "with C from 4H-SiC that is in equilibrium with the element Si": -0.55}, "charges_tried_and_not_held": {"HSE06": {"+3": "a hole lay in the stack's own filled states, wholly or in part"}, "r²SCAN": {"+4": "a hole lay in the stack's own filled states, wholly or in part", "+3": "a hole lay in the stack's own filled states, wholly or in part"}}, "agreement_of_the_functionals": {"formation_energies_of_one_sign": "4 of 5"}, "run_times": ["r²SCAN relaxation in our DFT code, 50 runs (285 atoms): 49 to 1,126 s each on 16 vCPUs (AMD EPYC, AMD EPYC 9755, Intel Xeon, Intel Xeon 6975P-C, Intel Xeon Platinum 8375C).", "search of the defect's forms with the learned potential PET-MAD, 2 runs (285 atoms): 369 to 423 s each on 16 vCPUs (Intel Xeon).", "r²SCAN single point with a search for lower states in our DFT code, 6 runs (285 atoms): 80 to 936 s each on 16 vCPUs (AMD EPYC, AMD EPYC 9755, Intel Xeon).", "r²SCAN rough single points on the proposed forms in our DFT code, 3 runs (285 atoms): 63 to 130 s each on 16 vCPUs (AMD EPYC, Intel Xeon).", "relaxations with a learned potential, and not DFT, 10 runs (285 atoms): 10 to 21 s each on one shared H100.", "HSE06 relaxation in our DFT code, 9 runs (285 atoms): 221 to 1,801 s each on 16 vCPUs (AMD EPYC, AMD EPYC 9755, Intel Xeon, Intel Xeon Platinum 8488C).", "HSE06 single point with a search for lower states in our DFT code (285 atoms): 33 s on one H200.", "HSE06 single point with a search for lower states in our DFT code, 12 runs (285 atoms): 449 to 3,878 s each on 32 vCPUs (AMD EPYC, Intel Xeon).", "HISS single point with a search for lower states in our DFT code, 5 runs (285 atoms): 517 to 3,892 s each on 32 vCPUs (AMD EPYC, Intel Xeon).", "HISS single point with a search for lower states in our DFT code (285 atoms): 75 s on one H200.", "TASK single point with a search for lower states in our DFT code, 6 runs (285 atoms): 85 to 815 s each on 16 vCPUs (AMD EPYC, Intel Xeon).", "HSE06 relaxation in our DFT code, 4 runs (570 atoms): 29 to 197 s each on one H100.", "HSE06 relaxation in our DFT code, 2 runs (570 atoms): 588 to 2,012 s each on 32 vCPUs (AMD EPYC, Intel Xeon)."]}